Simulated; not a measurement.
{"formula": "In2Ti2O7", "space_group": "C2/m", "property": "point defect", "of": {"defect": "interstitial H"}, "method": {"name": "r²SCAN supercell at one k-point, searched from several starting structures in PBEsol, corrected for its size, and set against HSE06's band edges", "program": "VASP 6.6.1, with our DFT code for the band edges and the permittivity, and pydefect 0.10.1 for the correction"}, "notes": ["Charges from +1 to −1 were calculated, in a supercell of 66 atoms whose images lie 10.4 Å apart. There, at one mean-value k-point, away from Γ, VASP relaxed eleven defect structures with PBEsol, and then, with r²SCAN, the best at each charge that the defect held. A relaxation stops, often at its first step in the second functional, once it is predicted to gain under 4 meV more in the first or 8 meV in the second, and that gain is counted. One that runs out of steps may have up to 50 meV left. The size correction (after Kumagai and Oba) uses a static permittivity of 10.6 to 18.1 by axis.", "The remaining notes are on the crystal's structure and ground state.", "In a wide-gap oxide of Ti, V, Nb, Ta, Mo or W, the gap in r²SCAN is typically 0 to 15% below the measured edge of absorption, by our tests."], "caution": "Some of these results are doubtful; see the notes after them.", "structure": {"cell": {"a": 6.493, "b": 9.064, "c": 5.208, "beta": 100.72}, "sites": [["In", "4g", 0, 0.3117, 0], ["Ti", "4i", 0.2501, 0, 0.3994], ["O", "2c", 0, 0, 0.5], ["O", "4i", 0.429, 0, 0.7271], ["O", "8j", 0.2322, 0.1699, 0.2062]], "relaxed_in": "r²SCAN", "starting_structure": "a calculated one, made by putting other elements into a structure from the Materials Project or the Crystallography Open Database and relaxing it with the learned potential PET-OMat"}, "values": {"host_band_gap_eV": 4.86, "stable_charges": [1, 0, -1], "transition_levels": [{"charges": "+1/0", "above_valence_band_eV": 3.97, "below_conduction_band_eV": 0.9, "kind": "electron localised at the defect"}, {"charges": "0/-1", "above_valence_band_eV": null, "below_conduction_band_eV": null}], "formation_energy_with_fermi_level_at_valence_band_top_eV": {"+1": -2.34, "0": 1.62, "-1": 6.11}, "formation_energy_with_fermi_level_in_mid_gap_eV": 0.09, "growth_for_these_energies": {"favours_the_defect": "most", "chemical_potentials_from_elements_at_0_K_eV": {"H": -0.71}, "in_equilibrium_with": ["H₂ gas at 1000 K and 1 bar"]}, "unpaired_electrons": {"+1": 0, "0": 1, "-1": 0}, "capture_of_a_carrier": {"charge_before": 0, "captures": "hole", "zero_phonon_line_eV": 3.97, "relaxation_energy_eV": 0.86, "mean_phonon_energy_meV": 91, "huang_rhys_factor": 9.5, "classical_barrier_to_nonradiative_capture_eV": 2.8, "emission_peak_if_radiative_eV": 3.11, "emission_width_at_300_K_eV": 0.68}}, "ground_state": {"method": "r²SCAN", "program": "our DFT code", "energy_above_hull_meV_per_atom": 33, "magnetic_order": "none"}, "notes_on_the_results": {"notes": ["Aligned by the mean electrostatic potential, HSE06's valence-band top lies 0.67 eV below r²SCAN's, and its conduction-band bottom 0.39 eV above r²SCAN's, whose gap is 3.80 eV with the supercell's settings. Unless it is said below, a deep level stays put while those edges move, so its depth changes by that edge's shift.", "At the level (+1/0) the electron is localised on a single Ti (one with 5 O neighbours). Its energy is taken from the orbital that it fills, in the distorted cell with that orbital empty, since r²SCAN would spread it out, and moves with the conduction-band bottom from r²SCAN to HSE06. The level (0/−1) isn't settled, since if the localised electron comes out too deep, it comes out too near the conduction band. The crossing (+1/−1) doesn't depend on that, and lies 4.23 eV above the valence-band top.", "At a charge of +1, it has 1 O at 1.02 Å. At a charge of −1, it has 1 Ti at 1.84 Å. At a charge of 0 the defect has the localised electron. 78% of its orbital is on one Ti, with 9% on another Ti nearby. The first Ti's 5 bonds to O, of 1.78 to 2.22 Å, lengthen by between 0.00 and 0.10 Å.", "At a charge of 0 the defect can capture a hole from the valence-band top, which frees 3.97 eV. The atoms then move, by 1.5 amu^½ Å in mass-weighted distance, and give 0.86 eV to phonons, so the emission peaks at 3.11 eV. Of that relaxation, 0.33 eV is the correction for the cell's size, mostly for the ions' polarisation beyond it. The motion and its forces are only those within the cell. By the forces that set off that motion, the phonons' mean energy is 91 meV, and so the Huang–Rhys factor is 9.5. That makes the band 0.66 eV wide at half its height in the cold, and 0.68 eV at 300 K. The two states' parabolas cross 2.8 eV up, which is the classical barrier to capture without light. Any error in HSE06's gap passes into these energies. Stiff modes rule the phonons' mean energy, so the Huang–Rhys factor is a lower bound. The hole is taken from its band's edge, though by this method it first traps itself in this crystal, by 0.47 eV, which would lower the zero-phonon line by as much. In our tests in GaN, this method's emission peaks were 0.15 to 0.9 eV too low.", "By this method an electron also traps itself in the perfect crystal, by 0.29 eV, so no more than the rest of its depth binds it to the defect.", "These numbers aren't settled, and are only for information. Counted from the valence-band top, the runs put the level (0/−1) at 4.49 eV.", "H₂ is taken as no richer than at 1000 K and 1 bar, and all else is at 0 K. Steam and hydrogen's other gaseous compounds are counted only as solids at 0 K, so in a crystal that hydrogen reduces easily the true formation energy is higher. With the Fermi level less than 2.34 eV above the valence-band top its energy is below zero, so it would form until it had pushed the Fermi level back.", "The charge 0 is stable by only 0.26 eV, which is within this method's error, so it may not be stable at all. Only its likeliest places were calculated, so a lower one may have been missed. Only the nearest neighbours are listed, so longer bonds may be left out. In such a compound of Ti, HSE06's gap may be too wide as well as too narrow, and the levels' depths err with it. The edges' error also passes into the formation energies of charged states, and of those with a shallow or localised carrier."], "on_the_method": {"known_error": "This sort of defect wasn't checked systematically, but donors' levels deeper than 0.1 eV were 0.4 eV from measured ones on average, and anion vacancies' 0.6 eV; formation energies were 0.5 eV off for Schottky and Frenkel pairs, nearly all in halides, and a like calculation of neutral oxygen vacancies was 0.8 eV off."}}, "run_times": {"this_property": ["Our DFT code, r²SCAN single point (11 atoms, 64 k-points): 7 s on 4 vCPUs (AMD EPYC).", "Our DFT code, HSE06 single point with band energies (11 atoms, 36 k-points, bands at 5 k-points): 35 s on 16 vCPUs (AMD EPYC).", "Our DFT code, r²SCAN single point with band energies (11 atoms, 144 k-points, bands at 4 k-points): 9 s on 4 vCPUs (AMD EPYC).", "Our DFT code, r²SCAN DFPT Γ-point phonons, permittivity and Born charges with their ground state (11 atoms, 64 k-points, further k-points of its own for the field's response): 20 s on 16 vCPUs (AMD EPYC).", "pydefect, finite-size charge corrections, 19 runs: 2 to 3 s each on 4 vCPUs (AMD EPYC), summing to 40 s.", "Its runs, timed or not, include those on the perfect crystal, and any on an element, but not those behind its hull of competing phases."]}}